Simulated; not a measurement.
{"formula": "SnGeTe2", "space_group": "R3m", "property": "point defect", "of": {"defect": "N on Te's site", "site": ["Te", "3a", 0, 0, 0.7841]}, "method": {"name": "r²SCAN+rVV10 supercell at one k-point, searched from several starting structures in PBEsol, corrected for its size, and set against HSE06's band edges", "program": "VASP 6.6.1, with our DFT code for the band edges and the permittivity, and pydefect 0.10.1 for the correction", "known_error": "Twenty-four acceptors' levels were 0.26 eV from measured ones on average, and mostly too deep; formation energies were 0.5 eV off for Schottky and Frenkel pairs, nearly all in halides, and a like calculation of neutral oxygen vacancies was 0.8 eV off."}, "notes": ["Only the nearest neighbours are listed, so longer bonds may be left out.", "The remaining notes are on the crystal's structure and ground state.", "With spin–orbit coupling a gap in r²SCAN+rVV10 is usually too narrow, so it needn't be nearer the real one than the gap without."], "caution": "Some of these results are doubtful; see the notes after them.", "structure": {"cell": {"a": 4.184, "c": 24.708}, "sites": [["Sn", "3a", 0, 0, 0], ["Ge", "3a", 0, 0, 0.1752], ["Te", "3a", 0, 0, 0.5974], ["Te", "3a", 0, 0, 0.7841]], "relaxed_in": "r²SCAN+rVV10", "starting_structure": "a calculated one from the Alexandria database"}, "values": {"host_band_gap_eV": 0.28, "stable_charges": [0, -1], "transition_levels": [{"charges": "0/-1", "above_valence_band_eV": 0.01, "below_conduction_band_eV": 0.27, "kind": "shallow acceptor"}], "formation_energy_with_fermi_level_at_valence_band_top_eV": {"0": 2.28, "-1": 2.29}, "formation_energy_with_fermi_level_in_mid_gap_eV": 2.15, "growth_for_these_energies": {"favours_the_defect": "most", "chemical_potentials_from_elements_at_0_K_eV": {"N": -1.03, "Te": -0.14}, "in_equilibrium_with": ["the phases into which the crystal would decompose, in its place", "elemental Ge", "N₂ gas at 1000 K and 1 bar", "solid SnTe from the Materials Project"]}}, "ground_state": {"method": "r²SCAN+rVV10", "program": "our DFT code", "energy_above_hull_meV_per_atom": 63, "magnetic_order": "none"}, "notes_on_the_results": {"notes": ["Charges from +1 to −1 were calculated, in a supercell of 48 atoms whose images lie 12.0 Å apart. There, at one mean-value k-point, away from Γ, VASP relaxed nine defect structures with PBEsol, and then, with r²SCAN+rVV10, the best at each charge that the defect held. A relaxation stops, often at its first step in the second functional, once it is predicted to gain under 4 meV more in the first or 8 meV in the second, and that gain is counted. One that runs out of steps may have up to 50 meV left. The size correction (after Kumagai and Oba) uses a static permittivity of 23 to 30 by axis. Of two sites it is on the one that is lowest at a charge of −1, by 0.45 eV in PBEsol. Its other charges were started only there, and on another site its levels may differ.", "Aligned by the mean electrostatic potential, HSE06's valence-band top lies 0.06 eV below r²SCAN+rVV10's, and its conduction-band bottom 0.09 eV above r²SCAN+rVV10's, whose gap is 0.14 eV with the supercell's settings. Spin–orbit coupling is left out, and may narrow that gap by up to a few tenths of an eV. Unless it is said below, a deep level stays put while those edges move, so its depth changes by that edge's shift.", "The level (0/−1) is shallow: no deeper state of its hole was found by a search that began in PBEsol, and a hydrogen-like model with a calculated band mass of 0.4 free-electron masses binds it by under 0.01 eV.", "At a charge of −1, it has 3 Ge at 1.94 Å, where Te had 3 Ge at 2.81 Å, and lies 0.9 Å off the site.", "These energies put the crystal 63 meV per atom above its competing phases of other formulas, so it is taken as level with them, which narrows the chemical potentials' range or fixes them.", "With the Fermi level at the valence-band top, the formation energy is 3.88 eV at a charge of +1. By these runs that charge is never stable, and in a larger cell the defect may not keep it.", "N₂ is taken as no richer than at 1000 K and 1 bar, and all else is at 0 K. No growth is in equilibrium with so unstable a crystal. Its own atoms' chemical potentials are on average 0.06 eV higher than those that are used, and one element's may be several times that, which would shift the formation energies, but not the levels.", "The remaining notes are on the crystal's structure and ground state.", "Another structure of this formula, one from Alexandria in space group R-3m, lies 27 meV per atom below the crystal.", "In r²SCAN+rVV10, a gap as narrow as this crystal's is often half the real one, or less."]}, "run_times": {"this_property": ["Our DFT code, r²SCAN single point, 2 runs (4 atoms): 3 s (100 k-points) and 6 s (392 k-points) on 4 vCPUs (AMD EPYC).", "Our DFT code, r²SCAN single point with band energies, 6 runs (4 atoms): from 4 s (242 k-points, bands at 9 k-points) to 9 s (242 k-points, bands at 151 k-points) on 4 vCPUs (AMD EPYC), summing to 40 s.", "Our DFT code, HSE06 single point with band energies (4 atoms, 196 k-points, bands at 7 k-points): 1.7 min on 16 vCPUs (AMD EPYC).", "Our DFT code, r²SCAN DFPT Γ-point phonons, permittivity and Born charges with their ground state (4 atoms, 242 k-points, 1,024-point k-mesh for the density and further k-points of its own for the field's response): 35 s on 16 vCPUs (AMD EPYC).", "pydefect, finite-size charge corrections, 8 runs: 2 to 3 s each on 4 vCPUs (AMD EPYC), summing to 20 s.", "Its runs, timed or not, include those on the perfect crystal, and any on an element, but not those behind its hull of competing phases."]}}